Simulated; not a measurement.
{"material": "amorphous Ba₄₀B₃₄Si₂₆ oxide", "nominal_atomic_percent": {"B": 13.99, "Ba": 16.46, "O": 58.85, "Si": 10.7}, "how_its_cells_were_made": "The learned potential PET-MAD-S 1.6 cooled 6 melts of about 100 atoms (starting temperature 4100 to 4500 K) at 110 to 120 K/ps, with its pressure corrected to DFT's, to 45% of their starting temperature, and then to 300 K in a few ps. VASP, in r²SCAN+rVV10 without spin, then relaxed each glass's atoms and volume at 0 K. Springs kept the hot anions from pairing. So fast a quench leaves more disorder than a real glass has, and the composition may really crystallise or unmix.", "caution": "Some of these results are doubtful; see the notes after them.", "cell": "Number 4 of 6. One cell's values scatter about the glass's.", "atoms_in_the_cell": {"B": 14, "Ba": 17, "O": 60, "Si": 11}, "structure": {"method": "A learned potential's quench, last relaxed in r²SCAN+rVV10 by our DFT code.", "cubic_cell_side_angstrom": 11.499, "positions_angstrom": {"B": [[2.58, 4.93, 6.35], [11.26, 8.3, 5.01], [7.59, 0.82, 6.7], [1.29, 6.71, 11.1], [2.2, 9.16, 5.21], [3.63, 2.78, 1.62], [10.57, 0.55, 0.74], [6.07, 6.7, 5.53], [7.61, 3.66, 5.09], [2.28, 2.07, 5.33], [8.84, 11.46, 2.24], [4.52, 1.29, 0.82], [4.62, 9.17, 5.79], [3.83, 10.01, 3.61]], "Ba": [[3.91, 7.5, 8.22], [0.28, 6.55, 7.56], [1.34, 6.41, 2.92], [1.58, 10.3, 11.08], [4.72, 4.28, 3.97], [6.22, 9.86, 1.34], [8.23, 5.42, 7.66], [8.43, 9.21, 6.12], [5.83, 0.89, 4.26], [1.54, 0.49, 2.86], [9.99, 1.92, 4.84], [7.39, 2.99, 0.78], [2.6, 3.86, 10.62], [5.18, 3.14, 7.92], [5.08, 10.98, 9.1], [8.95, 5.81, 3.38], [9.19, 7.57, 11.41]], "O": [[3.17, 1.59, 9.1], [3.15, 1.72, 0.79], [5.26, 3.88, 10.65], [11.43, 3.75, 11.04], [9.55, 7.92, 8.3], [7.58, 3.34, 9.1], [7.6, 0.45, 2.22], [0.31, 0.89, 0.46], [8.01, 0.18, 5.57], [2.53, 9.87, 8.48], [11.29, 4.5, 2.24], [4.76, 7.19, 1.45], [9.29, 5.0, 0.59], [10.8, 9.46, 4.37], [4.18, 8.88, 10.91], [2.21, 4.98, 5.15], [9.68, 11.37, 11.39], [2.88, 5.05, 7.58], [0.25, 9.95, 1.88], [5.87, 5.74, 8.76], [3.39, 2.0, 4.53], [10.49, 4.69, 8.69], [1.0, 0.44, 7.87], [8.86, 4.14, 5.47], [11.13, 8.93, 10.2], [8.62, 1.55, 7.36], [6.31, 0.84, 7.15], [7.49, 3.01, 3.88], [1.76, 10.37, 5.88], [5.21, 0.51, 0.06], [7.79, 0.81, 9.81], [0.01, 9.5, 7.61], [4.87, 6.36, 5.63], [6.51, 3.87, 5.89], [2.24, 7.36, 0.49], [6.62, 6.16, 11.31], [4.07, 10.84, 2.58], [7.3, 6.94, 5.4], [4.88, 9.79, 4.54], [10.39, 7.74, 2.4], [9.1, 10.11, 2.51], [10.41, 7.33, 5.39], [5.55, 9.11, 6.75], [3.35, 8.62, 5.93], [9.97, 0.81, 2.03], [6.37, 5.12, 2.23], [2.53, 2.34, 6.72], [1.01, 1.89, 4.93], [4.95, 2.24, 1.85], [0.21, 6.2, 0.31], [1.56, 6.52, 9.83], [1.14, 8.11, 5.21], [0.9, 2.89, 8.78], [7.36, 7.56, 1.89], [7.62, 9.81, 10.67], [4.13, 6.2, 10.64], [3.09, 3.94, 1.85], [9.43, 10.51, 8.85], [2.58, 9.47, 3.83], [9.96, 2.19, 9.52]], "Si": [[10.41, 9.19, 8.81], [3.85, 7.49, 0.11], [1.91, 1.76, 8.12], [6.29, 6.48, 1.42], [10.56, 9.3, 2.7], [1.41, 10.4, 7.46], [10.87, 4.77, 0.72], [8.46, 2.04, 8.92], [5.57, 5.41, 10.3], [8.63, 10.96, 10.23], [11.0, 3.42, 9.47]]}}, "density": {"method": "The volume that VASP's r²SCAN+rVV10 gave after the learned potential's quench.", "known_error": "It was 4% from the measured density (root mean square) in 45 oxide glasses and dense films.", "g_per_cm3": 4.1}, "thermal_conductivity": {"method": "Calculated by the harmonic theory of Allen and Feldman, in r²SCAN+rVV10 without spin, by our plane-wave PAW DFT code. That relaxed the cell's atoms again at its volume, to 0.003 eV/Å, and found its force constants by perturbation theory, at 500 eV and Γ. They were interpolated to 4×4×4 wavevectors, with the long-ranged forces of the Born charges. A mode's diffusivity sums its couplings to the others by the heat flux, and we gave that sum's delta function a Gaussian's standard deviation of 1.1 meV, which is four spacings of the lower half of the modes. The modes have Bose–Einstein statistics, and the structure is frozen at every temperature. Anharmonicity, the long free paths of sound waves, any electrons' heat and a film's interfaces are left out.", "known_error": "It usually reads low, and it failed its check on films. For about 55 bulk oxide glasses at room temperature, it gave a median 0.8 of the measured value, and 0.65 to 1.1 for eight in ten. About a quarter of those were measured as diffusivities, which we multiplied by our own heat capacities. For 19 oxide and nitride films the median was 0.8 too, but that range was 0.5 to 1.6, and it predicted the changes between one laboratory's films no better than assuming none. In–Zn and In–Ga–Zn oxides read 0.45 to 0.75, and no oxide of Hf or Zr could be checked. Other temperatures are nearly unchecked, and the cold values can be much lower still, as Si₃N₄'s was at 100 K.", "at_300_k_w_per_m_k": 0.393, "along_x_y_and_z_at_300_k_w_per_m_k": [0.417, 0.385, 0.378], "by_temperature_w_per_m_k": {"100 K": 0.278, "150 K": 0.328, "200 K": 0.358, "250 K": 0.378, "300 K": 0.393, "400 K": 0.415, "500 K": 0.429, "600 K": 0.439}}, "dielectric_response": {"method": "Perturbation theory in r²SCAN+rVV10 by our DFT code, on a shifted 2×2×2 mesh, with the ions' part from the harmonic modes at Γ. One soft mode can dominate that part in a cell.", "known_error": "These weren't themselves checked against measurements. In 356 oxide cells both constants were a median 2% above those of a method in VASP, whose static constant erred by about 25% against measured oxides. That one was 1.6 to 1.8 times too high for five of nine films with much La or Zr, and only 0.4 to 0.6 of the four highest measured constants, those of Nb₂O₅, SrTa₂O₆, LaLuO₃ and a bismuth borate.", "electronic_dielectric_constant": 2.8, "static_dielectric_constant": 10.5, "mean_born_charges_e": {"B": 1.98, "Ba": 2.65, "O": -1.78, "Si": 3.08}}, "notes_on_the_results": {"caution": ["In this cell, as last relaxed in r²SCAN+rVV10 by our DFT code, boron has only two neighbours within 2 Å at 2 of 14 sites. The learned potential's fast quench often leaves such atoms, which a real glass needn't have. In r²SCAN+rVV10, cells with them typically have a harmonic mode at 1,800 to 2,100 cm⁻¹, which cells without them lack."]}, "run_times": ["r²SCAN+rVV10 relaxation, perturbation theory with a field and Allen–Feldman sums in our DFT code (102 atoms): 543 s on 16 vCPUs (AMD EPYC)."]}